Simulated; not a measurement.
{"material": "monolayer arsenene on Mo(100)", "family": "contacts to monolayer semiconductors", "design": {"channel": "arsenene", "contact": "Mo", "face": "(100)"}, "system": "monolayer arsenene on Mo(100)", "channel": "arsenene", "contact": "Mo", "contact_structure": "bcc", "contact_face": "(100)", "method": "One unstrained sheet on a slab of the contact, relaxed in r²SCAN+rVV10 by our DFT code, with 0.1 eV of Gaussian smearing, from a structure that the learned potential PET-MAD had chosen and relaxed. The free sheet's HSE06 band edges, with spin–orbit shifts from r²SCAN in VASP, are placed by the electrostatic potential at the sheet's innermost atoms. The values are the cells' weighted mean.", "check_against_measurements": {"summary": "Against published spectra of 18 monolayers on clean conductors (such as those of Bruix et al.), hole barriers were 0.20 eV off (root mean square, and 0.64 at worst), and the change from one channel to another 0.13 eV off, while three monolayer transistors' electron barriers (Xing et al. and Liu et al.) were 0.16 to 0.63 eV under the calculated ones. The change from one contact to another is much less sure: in those spectra it was 0.23 eV off, no better than predicting no change (0.20), and in devices, mostly of thicker flakes that were calculated as one sheet, it was 0.34 eV off against 0.42, a gain that rests on one laboratory's series, with only 5 of 14 large calculated changes measured at half their size or more. One more measured contact gave no result, as its relaxation didn't settle. A later comparison, with one spectrum each of MoSSe, WSSe, PtTe₂, phosphorene, arsenene and PbI₂ (such as that of Sakano et al.), was worse: their hole barriers were 0.38 eV off (0.73 for phosphorene), and a change of channel 0.41 eV, against 0.73 for predicting none. Beyond those, only the dichalcogenides of Mo and W, PtSe₂, InSe and GaSe were compared. The other properties, the metallic compounds and most of the other contacts weren't.", "properties": {"electron barrier": {"bar": "missed, with an error of 0.23 eV in a change of contact in spectra, against 0.20 for predicting no change, though it met the bar in devices and, over all the spectra, for a change of channel", "least_change_taken_as_resolved": "0.45 eV"}, "hole barrier": {"bar": "missed, with an error of 0.23 eV in a change of contact in spectra, against 0.20 for predicting no change, though it met the bar in devices and, over all the spectra, for a change of channel", "least_change_taken_as_resolved": "0.45 eV"}}, "failed": {"a barrier's change between two contacts, against spectra": "an error in a change of 0.23 eV, against a bar of 0.40 and 0.20 for predicting no change, though it beat that against devices"}}, "limits": "This is an ideal, clean and static contact to an undoped sheet, unlike a metal that is evaporated straight onto one. The free sheet's edges are moved rigidly, which leaves out the contact's screening of the gap and the mixing of their states. Barriers read from transistors can be far lower. Only pure Fe, Co and Ni have spin, and no charge density wave is looked for, though a contact's free top layer can relax into one. The sheet can shift one thin slab's work function by up to about 0.3 eV.", "caution": "Some of these results are doubtful; see the notes after them.", "definitions": "The electron barrier is the sheet's conduction edge less the Fermi level, and the hole barrier the Fermi level less its valence edge. The spacing is between the two facing planes of atoms. The work of separation parts the two without letting either relax.", "free_sheet": {"structure": "buckled honeycomb", "lattice_A": [3.559, 3.559], "ionisation_energy_eV": 5.683, "electron_affinity_eV": 3.578}, "values": {"electron_barrier_eV": 0.965, "hole_barrier_eV": 1.14, "work_function_of_slab_underside_eV": 3.913, "vacuum_level_change_on_adding_sheet_eV": 0.279, "rigid_work_of_separation_J_per_m2": 5.253, "spacing_between_outer_planes_A": 1.666}, "cells": [{"contact_thickness": "6 planes", "contact_strains": [0.019, -0.0194], "area_A2": 98.75, "weight": 0.5, "values": {"electron_barrier_eV": 0.924, "hole_barrier_eV": 1.181, "work_function_of_slab_underside_eV": 3.883, "vacuum_level_change_on_adding_sheet_eV": 0.276, "rigid_work_of_separation_J_per_m2": 4.996, "spacing_between_outer_planes_A": 1.701}, "largest_force_eV_per_A": 0.028, "structure_from_learned_potential": {"cell_A": [[0.0, 6.165, 0.0], [-16.017, -3.083, 0.0], [0.0, 0.0, 25.615]], "symbols": ["As", "As", "As", "As", "As", "As", "As", "As", "As", "As", "As", "As", "As", "As", "As", "As", "As", "As", "Mo", "Mo", "Mo", "Mo", "Mo", "Mo", "Mo", "Mo", "Mo", "Mo", "Mo", "Mo", "Mo", "Mo", "Mo", "Mo", "Mo", "Mo", "Mo", "Mo", "Mo", "Mo", "Mo", "Mo", "Mo", "Mo", "Mo", "Mo", "Mo", "Mo", "Mo", "Mo", "Mo", "Mo", "Mo", "Mo", "Mo", "Mo", "Mo", "Mo", "Mo", "Mo", "Mo", "Mo", "Mo", "Mo", "Mo", "Mo", "Mo", "Mo", "Mo", "Mo", "Mo", "Mo", "Mo", "Mo", "Mo", "Mo", "Mo", "Mo"], "positions_A": [[-25.707, 1.816, 16.828], [-24.059, 1.634, 18.6], [-22.458, 2.01, 16.844], [-20.878, 1.639, 18.615], [-24.074, 4.604, 15.967], [-22.479, 5.843, 17.859], [-19.224, 1.761, 16.85], [-17.518, 1.32, 18.562], [-20.826, 4.568, 15.95], [-18.823, 5.497, 17.815], [-16.053, 1.211, 16.681], [-14.072, 2.433, 16.992], [-17.6, 4.511, 15.943], [-15.226, 4.553, 17.298], [-11.357, 1.489, 15.945], [-10.192, 2.492, 17.789], [-12.936, 4.882, 16.634], [-11.444, 4.539, 18.507], [0.149, -0.074, 14.884], [-3.178, -0.03, 14.682], [-6.427, 0.029, 14.659], [-9.647, 0.039, 14.684], [-12.808, 0.01, 14.561], [0.026, 2.939, 14.669], [-3.188, 3.099, 14.838], [-6.424, 3.16, 14.877], [-9.681, 3.139, 14.867], [-12.877, 3.079, 14.718], [-1.568, 4.592, 13.204], [-4.8, 4.606, 13.189], [-8.026, -1.544, 13.191], [-11.228, -1.527, 13.175], [-14.419, -1.575, 13.15], [-1.607, 1.512, 13.158], [-4.81, 1.569, 13.203], [-8.017, 1.588, 13.205], [-11.206, 1.58, 13.146], [-14.416, 1.517, 13.166], [-3.204, 3.082, 11.571], [-6.407, 3.082, 11.571], [-9.61, 3.082, 11.571], [-12.814, 3.082, 11.571], [0.0, 6.165, 11.571], [-3.204, 0.0, 11.571], [-6.407, 0.0, 11.571], [-9.61, 0.0, 11.571], [-12.814, 0.0, 11.571], [0.0, 3.082, 11.571], [-4.805, 1.541, 10.044], [-8.009, 1.541, 10.044], [-11.212, 1.541, 10.044], [-14.416, 1.541, 10.044], [-1.602, 4.624, 10.044], [-4.805, 4.624, 10.044], [-8.009, 4.624, 10.044], [-11.212, -1.541, 10.044], [-14.416, -1.541, 10.044], [-1.602, 1.541, 10.044], [-6.407, 0.0, 8.361], [-9.61, 0.0, 8.361], [-12.814, 0.0, 8.361], [0.0, 3.082, 8.361], [-3.204, 3.082, 8.361], [-6.407, 3.082, 8.361], [-9.61, 3.082, 8.361], [-12.814, 3.082, 8.361], [0.0, 0.0, 8.361], [-3.204, 0.0, 8.361], [-8.009, 4.624, 7.0], [-11.212, -1.541, 7.0], [-14.416, -1.541, 7.0], [-1.602, 1.541, 7.0], [-4.805, 1.541, 7.0], [-8.009, 1.541, 7.0], [-11.212, 1.541, 7.0], [-14.416, 1.541, 7.0], [-1.602, 4.624, 7.0], [-4.805, 4.624, 7.0]]}, "structure_after_dft": {"cell_A": [[0.0, 6.165, 0.0], [-16.017, -3.083, 0.0], [0.0, 0.0, 25.615]], "symbols": ["As", "As", "As", "As", "As", "As", "As", "As", "As", "As", "As", "As", "As", "As", "As", "As", "As", "As", "Mo", "Mo", "Mo", "Mo", "Mo", "Mo", "Mo", "Mo", "Mo", "Mo", "Mo", "Mo", "Mo", "Mo", "Mo", "Mo", "Mo", "Mo", "Mo", "Mo", "Mo", "Mo", "Mo", "Mo", "Mo", "Mo", "Mo", "Mo", "Mo", "Mo", "Mo", "Mo", "Mo", "Mo", "Mo", "Mo", "Mo", "Mo", "Mo", "Mo", "Mo", "Mo", "Mo", "Mo", "Mo", "Mo", "Mo", "Mo", "Mo", "Mo", "Mo", "Mo", "Mo", "Mo", "Mo", "Mo", "Mo", "Mo", "Mo", "Mo"], "positions_A": [[-25.712, 1.766, 16.81], [-24.063, 1.672, 18.584], [-22.444, 2.043, 16.853], [-20.855, 1.684, 18.604], [-24.07, 4.62, 15.989], [-22.484, 5.911, 17.86], [-19.197, 1.719, 16.84], [-17.446, 1.365, 18.522], [-20.815, 4.596, 15.974], [-18.738, 5.509, 17.869], [-15.962, 1.101, 16.663], [-14.006, 2.355, 16.982], [-17.583, 4.548, 15.922], [-15.258, 4.368, 17.422], [-11.322, 1.51, 15.916], [-10.279, 2.502, 17.875], [-13.038, 4.909, 16.607], [-11.484, 4.59, 18.462], [0.17, -0.037, 14.906], [-3.183, -0.041, 14.67], [-6.42, 0.016, 14.642], [-9.645, 0.019, 14.659], [-12.812, 0.026, 14.53], [-0.044, 3.015, 14.571], [-3.199, 3.073, 14.738], [-6.409, 3.136, 14.768], [-9.645, 3.113, 14.768], [-12.878, 3.08, 14.708], [-1.571, 4.606, 13.174], [-4.804, 4.612, 13.166], [-8.019, -1.546, 13.166], [-11.231, -1.516, 13.156], [-14.429, -1.566, 13.142], [-1.613, 1.512, 13.149], [-4.805, 1.558, 13.196], [-8.011, 1.571, 13.199], [-11.196, 1.584, 13.139], [-14.396, 1.53, 13.147], [-3.204, 3.082, 11.558], [-6.407, 3.082, 11.558], [-9.61, 3.082, 11.558], [-12.814, 3.082, 11.558], [0.0, 6.165, 11.558], [-3.204, 0.0, 11.558], [-6.407, 0.0, 11.558], [-9.61, 0.0, 11.558], [-12.814, 0.0, 11.558], [0.0, 3.082, 11.558], [-4.805, 1.541, 10.046], [-8.009, 1.541, 10.046], [-11.212, 1.541, 10.046], [-14.416, 1.541, 10.046], [-1.602, 4.624, 10.046], [-4.805, 4.624, 10.046], [-8.009, 4.624, 10.046], [-11.212, -1.541, 10.046], [-14.416, -1.541, 10.046], [-1.602, 1.541, 10.046], [-6.407, 0.0, 8.395], [-9.61, 0.0, 8.395], [-12.814, 0.0, 8.395], [0.0, 3.082, 8.395], [-3.204, 3.082, 8.395], [-6.407, 3.082, 8.395], [-9.61, 3.082, 8.395], [-12.814, 3.082, 8.395], [0.0, 0.0, 8.395], [-3.204, 0.0, 8.395], [-8.009, 4.624, 7.034], [-11.212, -1.541, 7.034], [-14.416, -1.541, 7.034], [-1.602, 1.541, 7.034], [-4.805, 1.541, 7.034], [-8.009, 1.541, 7.034], [-11.212, 1.541, 7.034], [-14.416, 1.541, 7.034], [-1.602, 4.624, 7.034], [-4.805, 4.624, 7.034]]}}, {"contact_thickness": "7 planes", "contact_strains": [0.019, -0.0194], "area_A2": 98.75, "weight": 0.5, "values": {"electron_barrier_eV": 1.005, "hole_barrier_eV": 1.099, "work_function_of_slab_underside_eV": 3.943, "vacuum_level_change_on_adding_sheet_eV": 0.282, "rigid_work_of_separation_J_per_m2": 5.51, "spacing_between_outer_planes_A": 1.631}, "largest_force_eV_per_A": 0.019, "structure_from_learned_potential": {"cell_A": [[0.0, 6.165, 0.0], [-16.017, -3.083, 0.0], [0.0, 0.0, 27.412]], "symbols": ["As", "As", "As", "As", "As", "As", "As", "As", "As", "As", "As", "As", "As", "As", "As", "As", "As", "As", "Mo", "Mo", "Mo", "Mo", "Mo", "Mo", "Mo", "Mo", "Mo", "Mo", "Mo", "Mo", "Mo", "Mo", "Mo", "Mo", "Mo", "Mo", "Mo", "Mo", "Mo", "Mo", "Mo", "Mo", "Mo", "Mo", "Mo", "Mo", "Mo", "Mo", "Mo", "Mo", "Mo", "Mo", "Mo", "Mo", "Mo", "Mo", "Mo", "Mo", "Mo", "Mo", "Mo", "Mo", "Mo", "Mo", "Mo", "Mo", "Mo", "Mo", "Mo", "Mo", "Mo", "Mo", "Mo", "Mo", "Mo", "Mo", "Mo", "Mo", "Mo", "Mo", "Mo", "Mo", "Mo", "Mo", "Mo", "Mo", "Mo", "Mo"], "positions_A": [[-25.78, 1.784, 18.409], [-24.168, 1.596, 20.206], [-22.554, 2.003, 18.491], [-21.111, 1.616, 20.412], [-24.096, 4.587, 17.512], [-22.542, 5.836, 19.509], [-19.523, 1.818, 18.638], [-17.506, 1.369, 20.013], [-20.826, 4.599, 17.562], [-18.612, 5.4, 19.476], [-17.177, 1.483, 17.588], [-14.518, 2.749, 18.359], [-17.342, 4.568, 17.63], [-14.56, 6.312, 18.399], [-11.456, 1.471, 17.563], [-10.201, 2.388, 19.385], [-12.925, 4.539, 18.302], [-11.428, 4.415, 20.161], [0.093, -0.024, 16.237], [-3.096, -0.012, 16.384], [-6.404, 0.018, 16.281], [-9.71, 0.013, 16.287], [-12.916, -0.056, 16.284], [0.092, 3.006, 16.224], [-3.106, 3.126, 16.707], [-6.42, 3.168, 16.477], [-9.731, 3.109, 16.484], [-12.894, 3.048, 16.264], [-1.589, 4.608, 14.706], [-4.788, 4.613, 14.792], [-8.026, -1.551, 14.774], [-11.23, -1.556, 14.752], [-14.409, -1.56, 14.675], [-1.612, 1.534, 14.727], [-4.791, 1.571, 14.805], [-8.015, 1.575, 14.788], [-11.219, 1.539, 14.736], [-14.39, 1.52, 14.69], [-3.204, 3.082, 13.182], [-6.407, 3.082, 13.182], [-9.61, 3.082, 13.182], [-12.814, 3.082, 13.182], [0.0, 6.165, 13.182], [-3.204, 0.0, 13.182], [-6.407, 0.0, 13.182], [-9.61, 0.0, 13.182], [-12.814, 0.0, 13.182], [0.0, 3.082, 13.182], [-4.805, 1.541, 11.585], [-8.009, 1.541, 11.585], [-11.212, 1.541, 11.585], [-14.416, 1.541, 11.585], [-1.602, 4.624, 11.585], [-4.805, 4.624, 11.585], [-8.009, 4.624, 11.585], [-11.212, -1.541, 11.585], [-14.416, -1.541, 11.585], [-1.602, 1.541, 11.585], [-6.407, 0.0, 10.035], [-9.61, 0.0, 10.035], [-12.814, 0.0, 10.035], [0.0, 3.082, 10.035], [-3.204, 3.082, 10.035], [-6.407, 3.082, 10.035], [-9.61, 3.082, 10.035], [-12.814, 3.082, 10.035], [0.0, 0.0, 10.035], [-3.204, 0.0, 10.035], [-8.009, 4.624, 8.365], [-11.212, -1.541, 8.365], [-14.416, -1.541, 8.365], [-1.602, 1.541, 8.365], [-4.805, 1.541, 8.365], [-8.009, 1.541, 8.365], [-11.212, 1.541, 8.365], [-14.416, 1.541, 8.365], [-1.602, 4.624, 8.365], [-4.805, 4.624, 8.365], [-9.61, 3.082, 7.0], [-12.814, 3.082, 7.0], [0.0, 6.165, 7.0], [-3.204, 0.0, 7.0], [-6.407, 0.0, 7.0], [-9.61, 0.0, 7.0], [-12.814, 0.0, 7.0], [0.0, 3.082, 7.0], [-3.204, 3.082, 7.0], [-6.407, 3.082, 7.0]]}, "structure_after_dft": {"cell_A": [[0.0, 6.165, 0.0], [-16.017, -3.083, 0.0], [0.0, 0.0, 27.412]], "symbols": ["As", "As", "As", "As", "As", "As", "As", "As", "As", "As", "As", "As", "As", "As", "As", "As", "As", "As", "Mo", "Mo", "Mo", "Mo", "Mo", "Mo", "Mo", "Mo", "Mo", "Mo", "Mo", "Mo", "Mo", "Mo", "Mo", "Mo", "Mo", "Mo", "Mo", "Mo", "Mo", "Mo", "Mo", "Mo", "Mo", "Mo", "Mo", "Mo", "Mo", "Mo", "Mo", "Mo", "Mo", "Mo", "Mo", "Mo", "Mo", "Mo", "Mo", "Mo", "Mo", "Mo", "Mo", "Mo", "Mo", "Mo", "Mo", "Mo", "Mo", "Mo", "Mo", "Mo", "Mo", "Mo", "Mo", "Mo", "Mo", "Mo", "Mo", "Mo", "Mo", "Mo", "Mo", "Mo", "Mo", "Mo", "Mo", "Mo", "Mo", "Mo"], "positions_A": [[-25.783, 1.751, 18.426], [-24.159, 1.576, 20.206], [-22.556, 2.007, 18.487], [-21.095, 1.661, 20.388], [-24.089, 4.611, 17.584], [-22.572, 5.847, 19.469], [-19.484, 1.915, 18.668], [-17.438, 1.408, 19.968], [-20.834, 4.619, 17.529], [-18.646, 5.517, 19.442], [-17.202, 1.496, 17.488], [-14.571, 2.771, 18.362], [-17.387, 4.572, 17.601], [-14.612, 6.312, 18.395], [-11.423, 1.491, 17.558], [-10.256, 2.408, 19.458], [-12.954, 4.549, 18.268], [-11.479, 4.457, 20.141], [0.121, 0.002, 16.213], [-3.136, -0.02, 16.37], [-6.434, 0.013, 16.281], [-9.683, -0.005, 16.294], [-12.887, -0.036, 16.25], [0.112, 3.001, 16.197], [-3.138, 3.136, 16.605], [-6.438, 3.161, 16.396], [-9.692, 3.076, 16.407], [-12.87, 3.057, 16.245], [-1.587, 4.61, 14.679], [-4.788, 4.615, 14.745], [-8.022, -1.55, 14.736], [-11.241, -1.552, 14.728], [-14.414, -1.555, 14.651], [-1.642, 1.538, 14.709], [-4.808, 1.562, 14.764], [-8.022, 1.561, 14.776], [-11.203, 1.533, 14.721], [-14.383, 1.525, 14.673], [-3.204, 3.082, 13.166], [-6.407, 3.082, 13.166], [-9.61, 3.082, 13.166], [-12.814, 3.082, 13.166], [0.0, 6.165, 13.166], [-3.204, 0.0, 13.166], [-6.407, 0.0, 13.166], [-9.61, 0.0, 13.166], [-12.814, 0.0, 13.166], [0.0, 3.082, 13.166], [-4.805, 1.541, 11.602], [-8.009, 1.541, 11.602], [-11.212, 1.541, 11.602], [-14.416, 1.541, 11.602], [-1.602, 4.624, 11.602], [-4.805, 4.624, 11.602], [-8.009, 4.624, 11.602], [-11.212, -1.541, 11.602], [-14.416, -1.541, 11.602], [-1.602, 1.541, 11.602], [-6.407, 0.0, 10.035], [-9.61, 0.0, 10.035], [-12.814, 0.0, 10.035], [0.0, 3.082, 10.035], [-3.204, 3.082, 10.035], [-6.407, 3.082, 10.035], [-9.61, 3.082, 10.035], [-12.814, 3.082, 10.035], [0.0, 0.0, 10.035], [-3.204, 0.0, 10.035], [-8.009, 4.624, 8.419], [-11.212, -1.541, 8.419], [-14.416, -1.541, 8.419], [-1.602, 1.541, 8.419], [-4.805, 1.541, 8.419], [-8.009, 1.541, 8.419], [-11.212, 1.541, 8.419], [-14.416, 1.541, 8.419], [-1.602, 4.624, 8.419], [-4.805, 4.624, 8.419], [-9.61, 3.082, 7.048], [-12.814, 3.082, 7.048], [0.0, 6.165, 7.048], [-3.204, 0.0, 7.048], [-6.407, 0.0, 7.048], [-9.61, 0.0, 7.048], [-12.814, 0.0, 7.048], [0.0, 3.082, 7.048], [-3.204, 3.082, 7.048], [-6.407, 3.082, 7.048]]}}], "notes_on_the_results": {"notes": ["in the first cell, the atoms of the sheet's lowest plane lie from 1.22 to 2.16 Å over the contact's top plane, and the barriers are means over places that differ by up to 0.35 eV", "in the second cell, the atoms of the sheet's lowest plane lie from 1.16 to 2.34 Å over the contact's top plane, and the barriers are means over places that differ by up to 0.49 eV", "a bond in the sheet has changed by over 10%, so the barriers only say where the free sheet's edges would lie"]}, "run_times": ["starting structure from the learned potential PET-MAD, 2 runs (78 to 88 atoms): 83 to 92 s each on 16 vCPUs (AMD EPYC).", "r²SCAN+rVV10 relaxation in our DFT code, 2 runs (78 to 88 atoms): 794 to 948 s each on 16 vCPUs (AMD EPYC).", "r²SCAN+rVV10 single point in our DFT code, 2 runs (78 to 88 atoms): 149 to 213 s each on 60 vCPUs (Intel Xeon).", "r²SCAN+rVV10 single points on the whole and its two parts in our DFT code, 2 runs (78 to 88 atoms): 370 to 534 s each on 16 vCPUs (AMD EPYC)."]}